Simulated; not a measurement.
{"formula": "GaAlSb2", "space_group": "P-4m2", "property": "a dopant's or impurity's charge states, levels and formation energy", "of": {"defect": "O on Sb's site"}, "series": ["Guests on Sb's site in GaAlSb2 (P-4m2)", "O on Sb's site in different crystals"], "results": {"r²SCAN+rVV10": {"method": {"name": "r²SCAN+rVV10 supercell at one k-point, searched from several starting structures in PBEsol, corrected for its size, and set against HSE06's band edges, with the energies of the states that are stable or nearly so from a larger supercell of 96 atoms at four k-points", "program": "VASP 6.6.1 for the supercells and the alignment of the band edges, and our DFT code for the host's permittivities, gap in HSE06 and competing phases, with our own scripts for the search, the relaxations and the size correction", "known_error": "As it's run here, 16 levels of single donors were 0.12 eV from measured ones on average, or 39% of their mean depth. It gave no value for 4 more, which may be the harder ones. The tests of the method as it's run here weren't blind: the calculation, and our rules for which values count, were refined after results on those cases had been seen, though nothing was fitted to them. With earlier builds and no larger supercell, a blind test missed our pass mark on 20 donors, whose depths were 0.15 eV from measured ones on average (75% of the mean depth). Formation energies were checked only for 8 interstitial 3d metals in Si, and were 0.43 eV (16%) from measured ones on average, and mostly too low.", "formation_energies": "They are VASP's, all raised by 0.12 eV, which is our DFT code's difference from it on single points at a charge of +1, each with its own elements. That is because VASP's PAW files here are lighter."}, "values": {"host_band_gap_in_HSE06_eV": 1.09, "stable_charges": [1, -1], "transition_levels": [{"charges": "+1/-1", "above_valence_band_eV": 0.56, "below_conduction_band_eV": 0.53}], "formation_energy_with_fermi_level_at_valence_band_top_eV": {"+1": 2.84, "0": 3.51, "-1": 3.97, "-2": 5.12, "-3": 6.76}, "formation_energy_with_fermi_level_in_mid_gap_eV": 3.39, "growth_for_these_energies": {"favours_the_defect": "most", "chemical_potentials_from_elements_at_0_K_eV": {"O": -5.57, "Sb": -0.41}, "in_equilibrium_with": ["elemental Ga", "solid GaSb from the Materials Project", "solid AlSb from the Materials Project", "solid Al₂O₃ from the Materials Project"]}}, "bader_charges": {"method": "Bader's partition of r²SCAN+rVV10's density in our DFT code, on VASP's structures and spins, in units of e. They are usually much smaller than formal charges.", "by_the_cell's_charge": {"+1": {"guest": -1.71, "atom_that_it_replaces": -1.12, "nearest_neighbours": [{"element": "Al", "count": 2, "mean_charge": 2.12, "in_the_perfect_crystal": 1.84}]}, "−1": {"guest": -1.73, "atom_that_it_replaces": -1.12, "nearest_neighbours": [{"element": "Al", "count": 2, "mean_charge": 2.09, "in_the_perfect_crystal": 1.84}]}}}, "second_code": {"method": "Our DFT code repeated the stable states in r²SCAN+rVV10 as single points on VASP's structures and spins, with its own PAW files and its own energies of the elements. It then searched each for a lower electronic state, with the spin free and the atoms held. The structures, the band edges, any change in a larger supercell and any hydrogen-like estimate are taken from the first calculation, so those aren't checked.", "levels_above_valence_band": {"(+1/−1)": {"VASP_eV": 0.56, "dft_eV": 0.59, "difference_as_percent_of_the_gap": 2.5}}, "formation_energy_from_the_elements_in_mid_gap": {"VASP_eV": -1.89, "dft_eV": -1.77, "difference_as_percent": 6.3}, "search_by_charge": {"+1": "It found no state more than 0.05 eV lower.", "−1": "It found no state more than 0.05 eV lower."}}}, "HSE06": {"method": {"name": "HSE06 supercell at one k-point, with the atoms relaxed from where r²SCAN+rVV10 left them after a search in PBEsol, and corrected for its size, with r²SCAN+rVV10's changes of energy in a larger supercell of 96 atoms at four k-points", "program": "Our DFT code, after the semilocal runs in VASP 6.6.1, with our own scripts for the search, the relaxations and the size correction", "known_error": "As it's run here, 19 levels of single donors were 0.10 eV from measured ones on average, or 32% of their mean depth. It gave no value for 1 more, which may be the harder ones. The tests of the method as it's run here weren't blind: the calculation, and our rules for which values count, were refined after results on those cases had been seen, though nothing was fitted to them. With an earlier build of VASP, no larger supercell and the atoms held, a blind test missed our pass mark on 20 donors, whose depths were 0.13 eV from measured ones on average (59% of the mean depth)."}, "values": {"host_band_gap_eV": 1.09, "stable_charges": [1, -1], "transition_levels": [{"charges": "+1/-1", "below_conduction_band_eV": 0.47}]}}, "DD-RSH-CAM": {"method": {"name": "DD-RSH-CAM supercell at one k-point, with the atoms relaxed from where r²SCAN+rVV10 left them after a search in PBEsol, and corrected for its size, with r²SCAN+rVV10's changes of energy in a larger supercell of 96 atoms at four k-points", "program": "Our DFT code, after the semilocal runs in VASP 6.6.1, with our own scripts for the search, the relaxations and the size correction", "known_error": "As it's run here, 20 levels of single donors were 0.15 eV from measured ones on average, or 50% of their mean depth, and mostly too deep. The tests of the method as it's run here weren't blind: the calculation, and our rules for which values count, were refined after results on those cases had been seen, though nothing was fitted to them. With an earlier build of VASP, no larger supercell and the atoms held, a blind test missed our pass mark on 17 donors, whose depths were 0.19 eV from measured ones on average (79% of the mean depth)."}, "values": {"host_band_gap_eV": 1.16, "stable_charges": [1, -1], "transition_levels": [{"charges": "+1/-1", "above_valence_band_eV": 0.54, "below_conduction_band_eV": 0.62}]}}}, "formation_energy_from_the_elements_in_mid_gap": {"about": "The guest comes from its element at 0 K, and any atom that it replaces returns to its own, so no compound limits their chemical potentials. The Fermi level is in the middle of HSE06's gap, and each method has its own lowest charge there. The elements have r²SCAN's structures and magnetic orders in each method, but for weak moments and moves worth under 0.05 eV, and any change that r²SCAN found in a larger supercell is added in each. Unless it's noted otherwise, the r²SCAN and rev-vdW-DF2 values are VASP's, shifted by our DFT code's difference from it on single points in r²SCAN. The HSE06 value comes from the same code and supercells as its levels, with no dispersion forces. The rev-vdW-DF2 value comes from single points in VASP on r²SCAN's structures and spins, at each charge within 0.5 eV of the lowest in r²SCAN. HSE06's and rev-vdW-DF2's formation energies haven't been checked against measurements. The charge in mid-gap is +1 in r²SCAN+rVV10, +1 in HSE06, −1 in rev-vdW-DF2.", "r²SCAN+rVV10": {"program": "VASP, shifted towards our DFT code", "charge": 1, "energy_eV": -1.77}, "HSE06": {"program": "our DFT code", "charge": 1, "energy_eV": -1.54, "by_charge_with_fermi_level_at_valence_band_top_eV": {"+1": -2.08, "−1": -0.83}}, "rev-vdW-DF2": {"program": "VASP, shifted towards our DFT code", "charge": -1, "energy_eV": -2.3}, "agreement": {"on_the_sign": "they agree", "spread_eV": 0.76, "spread_as_percent_of_the_mean_size": 41}}, "explaining_quantities": {"about": "These are for the first supercell, and the charges that came out stable, except those whose energy is only an estimate. Each functional relaxes from the last one's structure, and stops once it's predicted to gain under 8 meV more (16 in r²SCAN, after its first step), so distances may be a few hundredths of an Å off its own minimum, or still the last one's. One k-point can split bonds that should be equal, by as much as 6% for a soft centre in a narrow gap, and so a splitting of that size doesn't show a real distortion. A guest's move off its site may be false too. Orbitals are Kohn–Sham ones at the supercell's one k-point, which misses the band edges, and count from that functional's own valence-band top with no correction for the cell's charge, so they aren't transition levels. The nearest atoms needn't all be bonded.", "host_band_edges_on_r²SCAN+rVV10's_structure_with_the_mean_potentials_aligned": {"r²SCAN+rVV10": {"valence_band_top_eV": 0.0, "conduction_band_bottom_eV": 0.73}, "HSE06": {"valence_band_top_eV": -0.23, "conduction_band_bottom_eV": 0.86}}, "host_static_permittivity_in_r²SCAN_principal_values": [13.6, 13.6, 13.6], "r²SCAN+rVV10": {"moments_and_shares": "within VASP's atomic spheres", "nearest_atoms_of_the_replaced_atom_Å": {"Ga": [2.65, 2.65], "Al": [2.66, 2.66]}, "by_charge": {"+1": {"no_atom_moved_in_this_functional": true, "nearest_atoms_Å": {"Al": [1.74, 1.74], "Sb": [3.69, 3.69]}, "guest_off_its_site_Å": 0.96, "largest_move_of_a_host_atom_Å": 0.53, "the_cell's_moment_μB": 0, "highest_filled_orbital": {"eV": -0.25, "percent_on_the_guest": 2}, "lowest_empty_orbital": {"eV": 0.9, "percent_on_the_guest": 3}}, "-1": {"nearest_atoms_Å": {"Al": [1.73, 1.73], "Ga": [3.16, 3.23]}, "guest_off_its_site_Å": 1.25, "largest_move_of_a_host_atom_Å": 0.71, "the_cell's_moment_μB": 0, "highest_filled_orbital": {"eV": -0.18, "percent_on_the_guest": 2}, "lowest_empty_orbital": {"eV": 0.92, "percent_on_the_guest": 1}}}}, "HSE06": {"moments_and_shares": "Hirshfeld's and Voronoi's, in our DFT code", "nearest_atoms_of_the_replaced_atom_Å": {"Ga": [2.65, 2.65], "Al": [2.66, 2.66]}, "by_charge": {"+1": {"nearest_atoms_Å": {"Al": [1.74, 1.74], "Sb": [3.68, 3.69]}, "guest_off_its_site_Å": 0.97, "largest_move_of_a_host_atom_Å": 0.54, "the_cell's_moment_μB": 0, "highest_filled_orbital": {"eV": -0.28, "percent_on_the_guest": 1}, "lowest_empty_orbital": {"eV": 1.31, "percent_on_the_guest": 5}}, "-1": {"nearest_atoms_Å": {"Al": [1.73, 1.73], "Ga": [3.19, 3.25]}, "guest_off_its_site_Å": 1.26, "largest_move_of_a_host_atom_Å": 0.71, "the_cell's_moment_μB": 0, "highest_filled_orbital": {"eV": -0.21, "percent_on_the_guest": 1}, "lowest_empty_orbital": {"eV": 1.27, "percent_on_the_guest": 1}}}}, "DD-RSH-CAM": {"moments_and_shares": "Hirshfeld's and Voronoi's, in our DFT code", "nearest_atoms_of_the_replaced_atom_Å": {"Al": [2.65, 2.65], "Ga": [2.66, 2.66]}, "by_charge": {"+1": {"nearest_atoms_Å": {"Al": [1.73, 1.73], "Sb": [3.67, 3.68]}, "guest_off_its_site_Å": 0.95, "largest_move_of_a_host_atom_Å": 0.54, "the_cell's_moment_μB": 0, "highest_filled_orbital": {"eV": -0.27, "percent_on_the_guest": 1}, "lowest_empty_orbital": {"eV": 1.27, "percent_on_the_guest": 5}}, "-1": {"nearest_atoms_Å": {"Al": [1.72, 1.72], "Ga": [3.18, 3.24]}, "guest_off_its_site_Å": 1.26, "largest_move_of_a_host_atom_Å": 0.71, "the_cell's_moment_μB": 0, "highest_filled_orbital": {"eV": -0.2, "percent_on_the_guest": 1}, "lowest_empty_orbital": {"eV": 1.34, "percent_on_the_guest": 1}}}}}, "structure": {"host": {"relaxed_in": "r²SCAN+rVV10", "relaxed_by": "our DFT code", "cell": {"a": 4.338, "c": 6.129}, "sites": [["Ga", "1a", 0, 0, 0], ["Al", "1c", 0.5, 0.5, 0.5], ["Sb", "2g", 0, 0.5, 0.2487]], "starting_structure": "an ordered model of a disordered alloy, made by putting other elements into a structure from the Materials Project or the Crystallography Open Database and relaxing it with the learned potential PET-OMat"}, "defect_in_r²SCAN+rVV10": {"supercell_vectors_Å": [[-4.338, -8.677, -6.129], [4.338, -8.677, 6.129], [-8.677, 4.338, 6.129]], "the_16_nearest_atoms_from_the_guest_by_charge_Å": {"+1": [["Al", -1.64, -0.01, 0.6], ["Al", 1.65, -0.01, 0.57], ["Sb", 2.13, 2.14, 2.11], ["Sb", -2.12, -2.15, 2.13], ["Sb", 2.12, -2.17, 2.12], ["Sb", -2.13, 2.13, 2.16], ["Ga", 0.02, 2.57, -2.75], ["Ga", 0.0, -2.61, -2.77], ["Sb", -4.01, -0.02, -0.87], ["Sb", 4.04, -0.03, -0.88], ["Ga", 0.01, 2.21, 3.69], ["Ga", 0.0, -2.23, 3.7], ["Sb", 0.04, 4.39, -0.89], ["Sb", -0.06, -4.42, -0.89], ["Al", -2.14, 4.31, 0.68], ["Al", 2.17, -4.32, 0.58]], "-1": [["Al", 1.69, -0.02, 0.41], ["Al", -1.68, -0.01, 0.43], ["Ga", 0.02, 1.43, -2.82], ["Ga", 0.0, -1.54, -2.84], ["Sb", 2.15, 2.19, 1.86], ["Sb", -2.14, -2.2, 1.88], ["Sb", -2.17, 2.16, 1.91], ["Sb", 2.17, -2.23, 1.84], ["Ga", 0.03, -2.24, 3.4], ["Ga", 0.0, 2.21, 3.43], ["Sb", -4.01, -0.04, -1.17], ["Sb", 0.08, 3.97, -1.34], ["Sb", 4.02, -0.03, -1.18], ["Sb", -0.03, -4.04, -1.33], ["Al", -2.02, 4.26, 0.3], ["Al", 2.25, 4.28, 0.23]]}}}, "notes": {"on all the methods": ["Charges from +1 to −3 were calculated, in a supercell of 48 atoms whose images lie 11.5 Å apart. There, at one mean-value k-point, away from Γ, VASP relaxed 76 defect structures with PBEsol, and then, with r²SCAN+rVV10, the best at each charge that the defect held. A relaxation stops, often at its first step in the second functional, once it is predicted to gain under 4 meV more in the first or 8 meV in the second (16 after its first step), and that gain is counted. One that runs out of steps may have up to 50 meV left. The size correction (after Kumagai and Oba) uses a static permittivity of 13.6. Of the structures in PBEsol, 48 began from random distortions, at charges of +1, 0, −1 and −2. Where PBEsol left other forms near the best there, the lowest few were relaxed in r²SCAN+rVV10 too. Last, six in PBEsol began from the best structure of a nearby charge. That stage found no clearly lower state that is counted. Since the first supercell's size can decide between close structures, three more of them, at charges of +1 and −1, were relaxed in r²SCAN+rVV10 in a larger one too. No clearly lower state came of that.", "Only the nearest neighbours are listed, so longer bonds may be left out.", "Every value leaves out spin–orbit coupling, which in r²SCAN+rVV10 narrows the host's gap by 0.21 eV (28%).", "The host was relaxed with its symmetry kept. On a coarser k-mesh that both codes took, VASP's gap with the supercell's PAW files differs from our DFT code's in HSE06 by +0.032 eV (+2.9%), and in DD-RSH-CAM by +0.132 eV (+11.2%). The conduction-band bottom is set by our DFT code's gap, so depths below it from VASP's cells would change by as much against VASP's own.", "DD-RSH-CAM's share of exact exchange comes from the electronic permittivity in r²SCAN, and wasn't made self-consistent. Fitted to the screening in the random-phase approximation on r²SCAN's bands, its inverse range is 1.15 Å⁻¹.", "The search can still miss a lower structure. In 91 settled defects of a random sample, twelve further random starting structures at each charge that they held lowered the least energy at some Fermi level by over 0.1 eV in 11, in r²SCAN's first supercell. The median of those falls was 0.4 eV (17% of the gap), and the largest 1.9 eV. Counting unstable charges too, 27 of 424 states fell by over 0.1 eV. This record's values include no such further random structures.", "To scale any error here, 0.1 eV is 9.1% of this crystal's gap in HSE06. The tests and other runs of ours that the methods' notes cite mostly used earlier builds of the programs."], "on r²SCAN+rVV10": ["Aligned by the mean electrostatic potential, HSE06's valence-band top lies 0.23 eV below r²SCAN+rVV10's, and its conduction-band bottom 0.13 eV above r²SCAN+rVV10's, whose gap is 0.73 eV with the supercell's settings. Unless it is said below, a deep level stays put while those edges move, so its depth changes by that edge's shift.", "With r²SCAN+rVV10, VASP also relaxed the states that are stable or nearly so in a larger supercell, of 96 atoms whose images lie 15.0 Å apart, and corrected them likewise. That changed their energies by +0.13 eV at +1, +0.09 eV at 0, +0.05 eV at −1 and −0.14 eV at −2. In that cell they and the perfect crystal were last relaxed with four k-points in place of one, which by itself changed their energies by up to 0.08 eV. The results include those changes, while the structures and the relaxation that follows a capture are the first cell's. Any other charge takes the change of the nearest one that was repeated. Counting from the valence-band top, the first cell alone gave (+1/−1) at 0.60 eV. A still larger cell might move the formation energy by up to as much again, either way.", "The level (+1/−1) takes more than one electron at once (negative U), and there the charge 0 lies 0.11 eV higher.", "At a charge of +1, it has 2 Al at 1.74 Å, where Sb had 2 Ga at 2.65 Å and 2 Al at 2.66 Å (of which 2 Ga are now 3.76 to 3.81 Å away), and lies 1.0 Å off the site. At a charge of −1, it has 2 Al at 1.73 Å, where Sb had 2 Ga at 2.65 Å and 2 Al at 2.66 Å (of which 2 Ga are now 3.16 to 3.23 Å away), and lies 1.3 Å off the site, and 2 Ga atoms have moved 0.7 Å towards the defect's site.", "At a charge of −3 it or the atoms near it can rearrange, but the best such structure that was found misses being stable by 0.61 eV where it comes nearest: it has 2 Al at 1.73 Å, where Sb had 2 Ga at 2.65 Å and 2 Al at 2.66 Å (of which 2 Ga are now 3.01 to 3.08 Å away), and lies 1.4 Å off the site, and 2 Ga atoms have moved 0.7 to 0.8 Å towards the defect's site.", "These energies put the crystal 4 meV per atom above its competing phases of other formulas, which is within the functional's error, so it is taken as level with them, which narrows the chemical potentials' range or fixes them.", "At a charge of 0 the defect can capture an electron from the conduction-band bottom, which frees 0.64 eV. The atoms then move, by 10.4 amu^½ Å in mass-weighted distance, and give 0.58 eV to phonons, so the emission peaks at 0.05 eV. Of that relaxation, 0.02 eV is the correction for the cell's size, mostly for the ions' polarisation beyond it. The motion and its forces are only those within the cell. By the forces that set off that motion, the phonons' mean energy is 15 meV, and so the Huang–Rhys factor is 38. That makes the band 0.22 eV wide at half its height in the cold, and 0.42 eV at 300 K. The two states' parabolas cross 0.00 eV up, which is the classical barrier to capture without light. Any error in HSE06's gap passes into these energies. This capture is at the level (0/−1), 0.46 eV above the valence-band top and 0.64 eV below the conduction-band bottom. That isn't among the levels above, since the state at a charge of 0 misses being stable by 0.11 eV where it comes nearest. In that state, with one unpaired electron and 55% of the atoms' spin on two Ga, it has 2 Al at 1.74 Å, where Sb had 2 Ga at 2.65 Å and 2 Al at 2.66 Å (of which 2 Ga are now 3.38 to 3.41 Å away), and lies 1.0 Å off the site. Stiff modes rule the phonons' mean energy, so the Huang–Rhys factor is a lower bound. By these energies so much of what the capture frees goes to phonons that it would hardly give light, so its peak and width are only for information. In our tests of an earlier version of this method in GaN, emission peaks were 0.15 to 0.9 eV too low, or 4 to 26% of its gap.", "O₂ is taken as no richer than at 1000 K and 1 bar, and all else is at 0 K.", "The size correction reaches 1.7 eV in the first supercell, so the energy at a charge of −3 is less sure.", "The chemical potentials rest on energies at 0 K in r²SCAN+rVV10, by our DFT code, of the elements, the host and any competing phases, each relaxed within its symmetry and searched for lower magnetic states in small cells. Those phases were picked from lists of known and predicted crystals by earlier calculations and learned potentials' estimates, so one may have been missed. Unmeasured cells that seem to be only the host with a little of the guest weren't counted."], "on HSE06": ["Our DFT code then relaxed the perfect cell and five of the defect's structures in HSE06, on the same lattice but without dispersion forces. The perfect cell's atoms moved by up to 0.01 Å, which gained 0.00 eV, and the defect's structures were given the same moves beforehand. The valence-band top and the gap of 1.09 eV are HSE06's by our DFT code for the crystal's own cell, whose atoms were relaxed likewise, but on a k-mesh and with its symmetry kept. That hardly changed the gap.", "At each structure's end our DFT code searched for a lower electronic state, with the net spin free. The atoms were held in that search, so it can miss a state that is lower only once they have moved. For the states that count it found none more than 0.03 eV lower.", "With r²SCAN+rVV10, VASP also relaxed the states that are stable or nearly so in a larger supercell, of 96 atoms whose images lie 15.0 Å apart, and corrected them likewise. That changed their energies by +0.13 eV at +1, +0.09 eV at 0, +0.05 eV at −1 and −0.14 eV at −2. In that cell they and the perfect crystal were last relaxed with four k-points in place of one, which by itself changed their energies by up to 0.08 eV. HSE06 wasn't run in that cell, and its energies at those charges are given the same changes. Any other charge takes the change of the nearest one that was repeated.", "As the Fermi level rises through the gap, the defect's charge goes from +1 to −1. (+1/−1) lies 0.63 eV above the valence-band top and 0.47 eV below the conduction-band bottom. It takes more than one electron at once (negative U), and there the charge 0 lies 0.16 eV higher.", "Counting from the valence-band top, the study from r²SCAN+rVV10's energies, in the same gap, has (+1/−1) at 0.56 eV.", "At a charge of +1, it has 2 Al at 1.74 Å, where Sb had 2 Ga at 2.65 Å and 2 Al at 2.66 Å (of which 2 Ga are now 3.78 to 3.84 Å away), and lies 1.0 Å off the site. At a charge of −1, it has 2 Al at 1.73 Å, where Sb had 2 Ga at 2.65 Å and 2 Al at 2.66 Å (of which 2 Ga are now 3.19 to 3.25 Å away), and lies 1.3 Å off the site, and 2 Ga atoms have moved 0.7 Å towards the defect's site.", "At a charge of −3 it can rearrange, but the best such structure that was found misses being stable by 0.58 eV where it comes nearest: it has 2 Al at 1.72 Å, where Sb had 2 Ga at 2.65 Å and 2 Al at 2.66 Å (of which 2 Ga are now 3.03 to 3.09 Å away), and lies 1.4 Å off the site, and 2 Ga atoms have moved 0.7 to 0.8 Å towards the defect's site.", "The defect's own relaxation in HSE06 gained 0.01 eV at +1, 0.02 eV at 0, 0.01 eV at −1, 0.01 eV at −2 and 0.02 eV at −3.", "The following capture's numbers are only for information, and aren't settled, since one of its two states isn't counted as stable. At a charge of 0 the defect can capture an electron from the conduction-band bottom, which frees 0.63 eV. The atoms then move, by 10.8 amu^½ Å in mass-weighted distance, and give 0.65 eV to phonons, which is more than that, so it gives off no light. Of that relaxation, 0.03 eV is the correction for the cell's size, mostly for the ions' polarisation beyond it. The motion and its forces are only those within the cell. By the forces that set off that motion, the phonons' mean energy is 15 meV, and so the Huang–Rhys factor is 43. The two states' parabolas cross 0.00 eV up, which is the classical barrier to capture without light. Any error in HSE06's gap passes into these energies. This capture is at the level (0/−1), 0.46 eV above the valence-band top and 0.63 eV below the conduction-band bottom. That isn't among the levels above, since the state at a charge of 0 misses being stable by 0.16 eV where it comes nearest. In that state, with one unpaired electron and 47% of the atoms' spin on two Ga, it has 2 Al at 1.74 Å, where Sb had 2 Ga at 2.65 Å and 2 Al at 2.66 Å (of which 2 Ga are now 3.44 Å away), and lies 1.0 Å off the site."], "on DD-RSH-CAM": ["Our DFT code then relaxed the perfect cell and five of the defect's structures in DD-RSH-CAM, on the same lattice but without dispersion forces. The perfect cell's atoms moved by up to 0.02 Å, which gained 0.02 eV, and the defect's structures were given the same moves beforehand. The valence-band top and the gap of 1.16 eV are DD-RSH-CAM's by our DFT code for the crystal's own cell, whose atoms were relaxed likewise, but on a k-mesh and with its symmetry kept. That narrowed the gap by 0.01 eV. DD-RSH-CAM's share of exact exchange falls from 100% at short range to 8% at long range, which is the inverse of the crystal's electronic permittivity, and is half way between at 0.4 Å.", "At each structure's end our DFT code searched for a lower electronic state, with the net spin free. The atoms were held in that search, so it can miss a state that is lower only once they have moved. For the states that count it found none more than 0.03 eV lower.", "With r²SCAN+rVV10, VASP also relaxed the states that are stable or nearly so in a larger supercell, of 96 atoms whose images lie 15.0 Å apart, and corrected them likewise. That changed their energies by +0.13 eV at +1, +0.09 eV at 0, +0.05 eV at −1 and −0.14 eV at −2. In that cell they and the perfect crystal were last relaxed with four k-points in place of one, which by itself changed their energies by up to 0.08 eV. DD-RSH-CAM wasn't run in that cell, and its energies at those charges are given the same changes. Any other charge takes the change of the nearest one that was repeated.", "As the Fermi level rises through the gap, the defect's charge goes from +1 to −1. (+1/−1) lies 0.54 eV above the valence-band top and 0.62 eV below the conduction-band bottom. It takes more than one electron at once (negative U), and there the charge 0 lies 0.18 eV higher.", "Counting from the valence-band top, the study from r²SCAN+rVV10's energies, in HSE06's gap of 1.1 eV, has (+1/−1) at 0.56 eV. That puts (+1/−1) 0.53 eV below HSE06's conduction-band bottom.", "At a charge of +1, it has 2 Al at 1.73 Å, where Sb had 2 Al at 2.65 Å and 2 Ga at 2.66 Å (of which 2 Ga are now 3.74 to 3.80 Å away), and lies 1.0 Å off the site. At a charge of −1, it has 2 Al at 1.72 Å, where Sb had 2 Al at 2.65 Å and 2 Ga at 2.66 Å (of which 2 Ga are now 3.18 to 3.24 Å away), and lies 1.3 Å off the site, and 2 Ga atoms have moved 0.7 Å towards the defect's site.", "At a charge of −3 it can rearrange, but the best such structure that was found misses being stable by 0.51 eV where it comes nearest: it has 2 Al at 1.69 Å, where Sb had 2 Al at 2.65 Å and 2 Ga at 2.66 Å (of which 2 Ga are now 3.03 to 3.10 Å away), and lies 1.4 Å off the site, and 2 Ga atoms have moved 0.7 to 0.9 Å towards the defect's site.", "The defect's own relaxation in DD-RSH-CAM gained 0.02 eV at +1, 0.02 eV at 0, 0.02 eV at −1, 0.02 eV at −2 and 0.04 eV at −3.", "The following capture's numbers are only for information, and aren't settled, since one of its two states isn't counted as stable. At a charge of 0 the defect can capture a hole from the valence-band top, which frees 0.72 eV. The atoms then move, by 5.6 amu^½ Å in mass-weighted distance, and give 0.42 eV to phonons, so the emission peaks at 0.30 eV. Of that relaxation, 0.02 eV is the correction for the cell's size, mostly for the ions' polarisation beyond it. The motion and its forces are only those within the cell. By the forces that set off that motion, the phonons' mean energy is 15 meV, and so the Huang–Rhys factor is 29. That makes the band 0.19 eV wide at half its height in the cold, and 0.35 eV at 300 K. The two states' parabolas cross 0.05 eV up, which is the classical barrier to capture without light. Any error in DD-RSH-CAM's gap passes into these energies. This capture is at the level (+1/0), 0.72 eV above the valence-band top and 0.44 eV below the conduction-band bottom. That isn't among the levels above, since the state at a charge of 0 misses being stable by 0.18 eV where it comes nearest. In that state, with one unpaired electron and 46% of the atoms' spin on two Ga, it has 2 Al at 1.73 Å, where Sb had 2 Al at 2.65 Å and 2 Ga at 2.66 Å (of which 2 Ga are now 3.41 Å away), and lies 1.0 Å off the site."]}, "run_times": ["HSE06 single point, with a search for lower states, in our DFT code, 2 runs (48 atoms): 139 to 342 s each on 8 vCPUs (AMD EPYC).", "HSE06 relaxation, with a search for lower states, in our DFT code, 6 runs (48 atoms): 204 to 1,157 s each on 8 vCPUs (AMD EPYC, Intel Xeon).", "HSE06 band edges of the host in our DFT code, 2 runs (4 atoms): 16 to 17 s each on 16 vCPUs (Intel Xeon).", "HSE06 relaxation of the host's own cell in our DFT code (4 atoms): 20 s on 8 vCPUs (Intel Xeon).", "DD-RSH-CAM single point, with a search for lower states, in our DFT code, 2 runs (48 atoms): 231 to 378 s each on 8 vCPUs (AMD EPYC).", "DD-RSH-CAM relaxation, with a search for lower states, in our DFT code, 6 runs (48 atoms): 272 to 1,465 s each on 8 vCPUs (AMD EPYC, Intel Xeon).", "DD-RSH-CAM band edges of the host in our DFT code, 2 runs (4 atoms): 25 to 26 s each on 16 vCPUs (Intel Xeon).", "DD-RSH-CAM relaxation of the host's own cell in our DFT code (4 atoms): 11 s on 8 vCPUs (AMD EPYC).", "HSE06 single point of a reference in our DFT code, 2 runs (2 atoms): 10 to 36 s each on 8 vCPUs (AMD EPYC).", "r²SCAN+rVV10 single point, with a search for lower states, in our DFT code, 3 runs (48 atoms): 55 to 129 s each on 8 vCPUs (AMD EPYC, Intel Xeon).", "r²SCAN+rVV10 single point of a reference in our DFT code, 2 runs (2 atoms): 13 to 19 s each on 8 vCPUs (AMD EPYC, Intel Xeon)."]}